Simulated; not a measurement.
{"formula": "Ca8Mg5Fe2Si16O48", "space_group": "C2", "property": "band gap", "method": {"name": "HSE06, without phonons or spin–orbit coupling", "program": "dft", "known_error": "In our tests on 44 magnetic insulators of 3d metals, HSE06 missed the measured gap, mostly an edge of absorption, by 0.7 eV on average, and was usually too wide."}, "notes": ["Excitations within a partly filled d shell can absorb light far below this gap.", "The remaining notes are on the crystal's structure and ground state.", "r²SCAN+U can choose the wrong magnetic order, or give one to a crystal that really has none."], "values": {"band_gap_eV": 3.96, "gap_type": null, "least_direct_gap_eV": null, "sizes_of_the_largest_moments_within_atomic_spheres_μB": {"Fe": 4.06}}, "structure": {"cell": {"a": 12.213, "b": 8.932, "c": 16.183, "beta": 94.1}, "sites": [["Ca", "2a", 0, 0, 0], ["Ca", "2b", 0, 0.5092, 0.5], ["Ca", "4c", 0.1121, 0.9122, 0.3872], ["Ca", "4c", 0.1278, 0.3995, 0.877], ["Ca", "4c", 0.2471, 1.0005, 0.7447], ["Mg", "2a", 0, 0.6092, 0], ["Mg", "4c", 0.1264, 0.7916, 0.8749], ["Mg", "4c", 0.2448, 0.1047, 0.249], ["Fe", "4c", 0.1175, 0.2891, 0.3797], ["Si", "4c", 0.0125, 0.6046, 0.2734], ["Si", "4c", 0.0178, 0.1101, 0.7732], ["Si", "4c", 0.1113, 0.2951, 0.1024], ["Si", "4c", 0.1182, 0.7889, 0.6042], ["Si", "4c", 0.1365, 0.7922, 0.1481], ["Si", "4c", 0.1444, 0.3007, 0.6499], ["Si", "4c", 0.2366, 0.1072, 0.9771], ["Si", "4c", 0.2385, 0.61, 0.4756], ["O", "4c", 0.0121, 0.1849, 0.137], ["O", "4c", 0.018, 0.6764, 0.6361], ["O", "4c", 0.0294, 0.7866, 0.0848], ["O", "4c", 0.0334, 0.3135, 0.5911], ["O", "4c", 0.0509, 0.4511, 0.0865], ["O", "4c", 0.0684, 0.9502, 0.5976], ["O", "4c", 0.0751, 0.9524, 0.7897], ["O", "4c", 0.0762, 0.4487, 0.2898], ["O", "4c", 0.0877, 0.1188, 0.2925], ["O", "4c", 0.0953, 0.6079, 0.7893], ["O", "4c", 0.1103, 0.7136, 0.2379], ["O", "4c", 0.1162, 0.2223, 0.74], ["O", "4c", 0.1371, 0.717, 0.5105], ["O", "4c", 0.1377, 0.2178, 0.0119], ["O", "4c", 0.1565, 0.6131, 0.9594], ["O", "4c", 0.1603, 0.1237, 0.4573], ["O", "4c", 0.1773, 0.9501, 0.9619], ["O", "4c", 0.1785, 0.4506, 0.46], ["O", "4c", 0.1943, 0.9505, 0.1626], ["O", "4c", 0.2118, 0.451, 0.6646], ["O", "4c", 0.2181, 0.2884, 0.166], ["O", "4c", 0.2289, 0.7769, 0.6649], ["O", "4c", 0.2375, 0.1841, 0.6143], ["O", "4c", 0.2364, 0.6842, 0.1129]], "relaxed_in": "r²SCAN+U (U = 2.5 eV on Fe)", "starting_structure": "a calculated one from the Materials Project"}, "ground_state": {"method": "r²SCAN+U", "program": "dft", "energy_above_hull_meV_per_atom": 23, "band_gap_eV": 2.83, "magnetic_order": "antiferromagnetic"}, "notes_on_the_results": {"notes": ["Whether the gap is direct is left open, since the calculated cell, of 158 atoms, is nearly 8 copies of a smaller one, whose bands it folds together."]}, "run_times": {"this_property": ["HSE06 single point with band energies (158 atoms, 6 k-points, bands at 2 k-points, spin-polarised): 9.2 min on 32 vCPUs (AMD EPYC)."]}}